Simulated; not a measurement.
{"formula": "Cd3Tl2Sb3", "space_group": "C2/m", "property": "Mössbauer parameters", "of": {"nucleus": "121Sb"}, "method": {"name": "r²SCAN+rVV10", "program": "dft", "known_error": "In our tests its isomer shifts missed 16 measured ones by 0.5 mm/s on average, and its quadrupole couplings missed 83 measured ones of various elements, three of them Sb's, by 10% in the median."}, "notes": ["The parameters are for atoms at rest. Velocities are for the γ ray of 37.13 keV. The coupling is eQVzz, for the ground level's tabulated quadrupole moment Q of −543 mb (Stone, IAEA, INDC(NDS)-0833, 2021). A site's number counts its element's sites in the structure's order.", "The isomer shift is against InSb, from the density at the nucleus by a straight line that is fitted to the measured shifts of 16 sites. In our tests that line put InSb itself at +0.47 mm/s, and not at zero. How well it ranks similar crystals hasn't been tested.", "Spin–orbit coupling is left out, which can move the gradients at and beside Tl and Sb. In our tests it moved some heavy elements' by next to nothing, and Bi's in Bi₂Se₃ by over half.", "Where the asymmetry is near 1, the signs and Vzz's axis say little.", "The remaining notes are on the crystal's structure and ground state.", "The ground state's band edges weren't searched for again with spin–orbit coupling, so its gap with that may be too wide. The ground state's two gaps alone don't show whether spin–orbit coupling has inverted the bands.", "With spin–orbit coupling a gap in r²SCAN+rVV10 is usually too narrow, unless the bands are inverted, so it needn't be nearer the real one than the gap without."], "caution": "The crystal's structure or ground state is in some doubt; see the notes after the results.", "structure": {"cell": {"a": 17.326, "b": 4.898, "c": 11.945, "beta": 112.95}, "sites": [["Cd", "4i", 0.0542, 0, 0.2746], ["Cd", "4i", 0.366, 0, 0.3383], ["Cd", "4i", 0.3948, 0, 0.9283], ["Tl", "4i", 0.1791, 0, 0.891], ["Tl", "4i", 0.3111, 0, 0.6077], ["Sb", "4i", 0.0876, 0, 0.5299], ["Sb", "4i", 0.19, 0, 0.1862], ["Sb", "4i", 0.4661, 0, 0.186]], "relaxed_in": "r²SCAN+rVV10", "starting_structure": "a calculated one from the Materials Project"}, "values": {"sites": {"Sb1": {"isomer_shift_mm_per_s": -0.4, "quadrupole_coupling_mm_per_s": -10.44, "Vzz_1e21_V_per_m2": 23.8, "asymmetry": 0.17, "Vzz_axis": "towards a neighbouring Sb"}, "Sb2": {"isomer_shift_mm_per_s": -0.19, "quadrupole_coupling_mm_per_s": 1.64, "Vzz_1e21_V_per_m2": -3.74, "asymmetry": 0.86, "Vzz_axis": "at 20° to its shortest bond (to Cd)"}, "Sb3": {"isomer_shift_mm_per_s": 0.11, "quadrupole_coupling_mm_per_s": 0.89, "Vzz_1e21_V_per_m2": -2.04, "asymmetry": 0.65, "Vzz_axis": "along b"}}, "mean_isomer_shift_mm_per_s": -0.16}, "ground_state": {"method": "r²SCAN+rVV10", "program": "dft", "energy_above_hull_meV_per_atom": 0, "magnetic_order": "none"}, "notes_on_the_results": {"notes": ["By Löwdin's projections, Sb1's valence shell holds 1.75 s and 3.87 p electrons, of which the p orbital along the axis of Vzz holds 1.00 electrons, and the two across it 1.44 each on average; Sb2's valence shell holds 1.75 s and 4.09 p electrons, of which the p orbital along the axis of Vzz holds 1.44 electrons, and the two across it 1.32 each on average; Sb3's valence shell holds 1.75 s and 4.23 p electrons, of which the p orbital along the axis of Vzz holds 1.41 electrons, and the two across it 1.41 each on average. These counts move charge from anions to cations, so they compare only between sites with like neighbours, and to about 0.03 electron. In our tests such counts followed large changes of a gradient, but not always those of about 10%. In a few test crystals an s electron was worth about −19 mm/s of shift, and a p electron +1.", "The remaining notes are on the crystal's structure and ground state.", "In r²SCAN+rVV10, a gap as narrow as this crystal's is often half the real one, or less."]}, "run_times": {"this_property": ["r²SCAN+rVV10 single point with electric field gradients (16 atoms, 108 k-points): 20 s on 16 vCPUs (AMD EPYC).", "r²SCAN+rVV10 single point (16 atoms, 108 k-points): 25 s on 16 vCPUs (AMD EPYC).", "Together these used 12 vCPU-minutes."]}}